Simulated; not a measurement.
{"formula": "K2BaSiTe4", "space_group": "I-42m", "property": "refractive index and optical absorption", "method": {"name": "r²SCAN+rVV10 by independent particles, moved to HSE06's gap, without excitons, local fields, phonons or spin–orbit coupling", "program": "dft", "known_error": "In our tests on 54 crystals with direct gaps over 1.2 eV, it missed the refractive index measured below the gap by 3% on average, while Abbe numbers were about a quarter too high, and absorption near the edge was often only half the measured."}, "notes": ["If p, d or f levels of Te form a band edge, spin–orbit coupling mixes them, which can brighten a weak or forbidden transition, though not one that parity forbids.", "The onsets share the error of HSE06's gap. In our tests on 150 semiconductors to which it gave 1 to 4 eV, HSE06 missed the measured gap by 0.3 eV on average, and was up to about 1 eV too narrow in ionic ones.", "Coordinates of k are in the reciprocal axes of the conventional cell.", "The remaining notes are on the crystal's structure and ground state.", "The gap in r²SCAN+rVV10 is typically 20 to 30% too narrow, by our tests."], "caution": "Some of these results are doubtful; see the notes after them.", "structure": {"cell": {"a": 8.327, "c": 8.263}, "sites": [["K", "4c", 0, 0.5, 0], ["Ba", "2a", 0, 0, 0], ["Si", "2b", 0, 0, 0.5], ["Te", "8i", 0.1782, 0.1782, 0.3237]], "relaxed_in": "r²SCAN+rVV10", "starting_structure": "a calculated one, made by putting other elements into a structure from the Materials Project or the Crystallography Open Database and relaxing it with the learned potential PET-OMat"}, "values": {"refractive_index_at_long_wavelengths": 2.42, "electronic_permittivity": 5.84, "refractive_index_at_589_nm": 2.64, "refractive_index_at_589_nm_by_polarisation": {"across c": 2.62, "along c": 2.7}, "birefringence_at_long_wavelengths": 0.066, "birefringence_at_589_nm": 0.08, "abbe_number": null, "onset_of_direct_absorption_at_1_per_μm_eV": 2.8, "onset_above_band_gap_eV": 0.99, "onset_of_direct_absorption_at_10_per_μm_eV": 3.08, "direct_absorption_at_589_nm_per_μm": 0.036, "efficiency_of_an_ideal_solar_cell_0.5_μm_thick_by_direct_absorption_percent": 6.8}, "ground_state": {"method": "r²SCAN+rVV10", "program": "dft", "energy_above_hull_meV_per_atom": 23, "magnetic_order": "none"}, "notes_on_the_results": {"notes": ["Every transition is moved up by 0.42 eV, which makes the least direct gap 1.81 eV, as in HSE06. That is also its band gap.", "The transition across r²SCAN+rVV10's least direct gap, at the zone-boundary point k = (1, 0, 0), is forbidden or nearly so: its Kane energy 2|p|²/m is under 0.01 eV. The first transition at that point whose mean Kane energy is 1 eV or more lies 1.75 eV higher.", "Direct absorption that is under 1 per μm, but can still matter in a thick piece, begins at the least direct gap of 1.81 eV.", "The polarisations' onsets lie close together: their spread, from where one reaches 1 per μm to where all do, is 0.04 eV.", "Up to 9 eV, the mean ε₂, smoothed by 0.1 eV, has peaks of 6.4 at 3.4 eV and 12 at 4.9 eV.", "Light of 589 nm lies above the direct gap, so the index there is the real part of a complex one, which we haven't tested and which can change fast with the wavelength. The mean index rises by 0.2309 from 656 to 486 nm, for an Abbe number of 7.1, which doesn't count, since the crystal absorbs at or near those wavelengths.", "Sunlight (AM1.5G) offers 19.5 mA/cm² above the band gap of 1.81 eV, of which a film 500 nm thick on a mirror, with no reflection at its front, absorbs 5.0. With only the radiative loss of a perfect absorber with that gap, a film's efficiency would be 6.8%.", "Spin–orbit coupling, which is left out, narrows the least direct gap by 0.06 eV, and may move the onsets by as much."]}, "run_times": {"this_property": ["HSE06 single point with band energies (8 atoms, 4×4×4 k-mesh, bands at 1 k-point): 27 s on 16 vCPUs (AMD EPYC).", "r²SCAN+rVV10 single point with independent-particle optics (8 atoms, 4×4×4 k-mesh, 103 bands, k·p interpolation between the k-points): 38 s on 4 vCPUs (Intel Xeon).", "r²SCAN+rVV10 single point with independent-particle optics (8 atoms, 4×4×4 k-mesh, 1 k-point for the optics, 20 empty bands): 22 s on 4 vCPUs (Intel Xeon).", "Together these used 11 vCPU-minutes."]}}